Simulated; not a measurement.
{"formula": "FeCu4Al5", "space_group": "P4/mmm", "property": "magnetocrystalline anisotropy and orbital moments", "method": {"name": "r²SCAN with spin–orbit coupling, in the projected form, by second variation, summed by tetrahedra", "program": "dft", "known_error": "On 20 ferromagnetic metals in our tests, given their measured structures and orders, it had the measured easy direction for 16 and the anisotropy constant within a factor of two for 10, but another order can reverse its sign. r²SCAN has no unique form for spins that can tilt. On 60 random magnets with small cells, in the DFT code but with smearing, older PAW data and coarser k-meshes, the spin–orbit part in its multicollinear form, which we trust less, differed from the projected form's by a median of 21%, and had the other sign for 6. In the projected form, second variation came within 10% of self-consistent runs for 56 of the 58 of those that had both."}, "notes": ["In the calculated order, spins are opposed in all of the Fe–Fe pairs at 2.94 Å and in none at 4.16 Å. The real crystal's pattern can be another.", "The anisotropy is for 0 K, and includes the dipolar energy. We haven't tested the orbital moments against measurements.", "The remaining notes are on the crystal's structure and ground state.", "r²SCAN puts the magnetic metals Cr, Fe and Co too low in energy beside many of their compounds, so one that has been made can seem unstable, most of all where that element is among its competing phases.", "r²SCAN can give a metal moments that are too large, or that the real one lacks, and can choose the wrong order."], "structure": {"cell": {"a": 2.94, "c": 14.63}, "sites": [["Fe", "1a", 0, 0, 0], ["Cu", "2g", 0, 0, 0.1954], ["Cu", "2g", 0, 0, 0.4002], ["Al", "1d", 0.5, 0.5, 0.5], ["Al", "2h", 0.5, 0.5, 0.0905], ["Al", "2h", 0.5, 0.5, 0.2964]], "relaxed_in": "r²SCAN", "starting_structure": "a calculated one from the Alexandria database"}, "values": {"anisotropy_constant_MJ_per_m3": 0.047, "anisotropy_energy_meV_per_magnetic_atom": 0.037, "easy_axis": "c", "direction_is_clear_of_the_k_point_error": true, "orbital_moments_μB": {"spins along c": {"Fe": 0.026}, "spins along a": {"Fe": 0.027}}}, "ground_state": {"method": "r²SCAN", "program": "dft", "energy_above_hull_meV_per_atom": 35, "magnetic_order": "antiferromagnetic"}, "notes_on_the_results": {"notes": ["Spin–orbit coupling is added to the collinear state by second variation. In r²SCAN the spin moments within atomic spheres are Fe ±1.06 μB.", "The easy axis is c. Spins at right angles to it, along a, cost 0.0368 meV per magnetic atom more, so K = 0.047 MJ/m³, to within about 0.001 from the k-points and how they are summed.", "In meV per magnetic atom, the energy along a less that along c is made of +0.0320 from spin–orbit coupling in second variation with smearing, +0.0007 from removing the smearing and +0.0041 from the dipolar fields between the atoms (without a sample's shape). Half the change in each element's spin–orbit energy is Fe +0.0290, Cu +0.0018, Al +0.0008. That splits what two elements cause together equally between them, and would add up to the first part if second order were exact.", "Orbital moments are means over a site's atoms, projected on orthogonalised (Löwdin) atomic orbitals, in second variation, and positive where parallel to the atom's spin.", "The dipolar part is summed over the spin density of the run without spin–orbit coupling. It leaves out each atom's field on itself, taking an atom to be all the points that lie nearest to it. With touching spheres as the atoms, it would be +0.0038 meV per magnetic atom, in place of +0.0041.", "In its projected form, r²SCAN sees the spin density only along the direction that is being tested, so a tilt of the spins away from that direction has no exchange field.", "The finest k-mesh has 1,944 points. The directions' energies are summed on it by tetrahedra, which have no smearing but converge more slowly with the k-mesh. The density, the spin and orbital moments and the elements' shares have a Gaussian smearing of 0.1 eV. The PAW data and the cutoff, of 561 eV, are the defaults of the DFT code."]}, "run_times": {"this_property": ["r²SCAN single point (20 atoms, 243 k-points, spin-polarised): 33 s on 8 vCPUs (Intel Xeon).", "NumPy and SciPy, dipolar sum over the spin density: 11 s on 8 vCPUs (Intel Xeon).", "r²SCAN single point with force-theorem magnetic anisotropy, continued from the converged state (20 atoms, 243 k-points, 1,944-point k-mesh for the non-self-consistent bands, spin-polarised): 6.9 min on 8 vCPUs (Intel Xeon).", "Together these used 61 vCPU-minutes."]}}